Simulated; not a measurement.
{"fragment": "Mo(CH2CHCH2)Cp(CO)2", "formula": "MoC10H10O2", "covered_by": "(Cp)*, 3 in the cell, or 1.8 a nm²", "abbreviations": {"Cp": "cyclopentadienyl, C5H5"}, "face": "Mo(321)", "about": "Part of a network of reactions for the thermal atomic layer deposition of Mo on itself. The slab was cut from the crystal at rev-vdW-DF2's lattice (a = 3.149 Å), and is 8.2 Å thick, with its lowest 45% of atoms held. It has narrow (110) terraces, between close-packed steps. In rev-vdW-DF2's tests of this slab with Cl, CO and an adatom, a finer k-mesh than the energies' moved an energy of adsorption by up to 0.02 eV (0.9%), a wider cell (where the site was the same) by 0.010 eV (0.5%), and more held layers by 0.007 eV (0.4%), where the percentages are of those energies' mean size.", "method": "Plane-wave PAW DFT in our DFT code. rev-vdW-DF2 made the structures and vibrations, from starts that learned potentials proposed, and r²SCAN+rVV10, optB88-vdW and RPBE are single points on those structures. optB88-vdW is close kin to rev-vdW-DF2, so their agreement shows little. RPBE has no dispersion, so it binds large fragments too weakly, to the slab and to each other. A star marks what is adsorbed. Energies are electronic, with no zero-point energy unless they say so. PET-MAD ran with D3 dispersion. The slab is Mo99, with its lowest 45 atoms held, in a cell of 1.67 nm² by 25 Å, with a dipole correction. Its k-mesh is 2×2 shifted for structures and 2×2 shifted for energies, which are extrapolated from a Gaussian smearing of 0.2 eV. Each energy had a search for lower electronic states. rev-vdW-DF2's also tested for a magnet, and the other methods have spin only where it found one. In a bond or a structure the slab's atoms are marked (s) and the layer's (l), and z is from the slab's highest atom under the layer alone. Atoms count as bonded within 1.22 times the sum of their covalent radii plus 0.1 Å, and hollows of different stacking aren't told apart. Wavenumbers are with the slab held still, so by the reduced mass the stretch of a bond to one of its atoms is too low, by up to about half where that atom is much the lighter. The layer is held still too, so the stretch of a heavy atom's bond to one of its light atoms can be several times too low. The layer's copies are spectators, and whatever the equation names is added to them. Every structure has that same count, which stay whole on the slab but are arranged anew, and its energy is taken against the layer alone, as its own search arranged it, which needn't be the lowest way. What is added can squeeze the spectators into the rest of a small cell, which can cost more than on a wide face at this coverage. Only a metal atom that is added, bare or in a complex, may bond to spectators, and not if one of its ligands is their like. Any other bond to one counts as another species, and so as another step. Whether such a layer would form, or last at a process's temperature, isn't tested here.", "the_layer_alone_in_rev-vdW-DF2": {"copies_by_their_bonds": {"C to 1 Mo; C to 2 Mo (×4)": 2, "C to 1 Mo (×4); C to 2 Mo": 1}}, "known_errors": ["Against 9 binding energies of H, O and small molecules on Ru, Rh and Ir, derived from measurements, the mean absolute error was 0.33 eV (29% of the mean size) in rev-vdW-DF2, 0.49 (43%) in r²SCAN+rVV10, 0.33 (29%) in optB88-vdW and 0.29 (25%) in RPBE. In rev-vdW-DF2, all of them were too strong. RPBE's error is mostly that of NH₃ and two alkanes, which it binds too weakly or not at all. In rev-vdW-DF2, 7 differences between them of over 0.2 eV (0.61 on average) were 25% off, and 100% had the right sign. So rev-vdW-DF2 missed our pass mark (0.2 eV and 25%, with differences under 50% off and 85% right in sign). Trends between faces are barely tested. No measured case had a halogen, a precursor or a large ligand, or was on Mo or a compound.", "In all 26 whole reactions that were checked against tabulated enthalpies (of metal halides, carbonyls and RuO₄), all four methods put the way from the gaseous precursor to the film too far uphill, by a mean 1.6 to 1.9 eV a molecule (47% to 57% of the mean size). Their spread doesn't show this error, and how it's shared among the steps is unknown.", "That check is of clean faces. Among spectators only two values were checked, water's binding among O on Ru and CO's barrier to burning among O on Rh (with 0.44 of a layer, against the measured 0.5), and the mean absolute error was 0.18 eV (20% of the mean size) in rev-vdW-DF2, 0.33 (37%) in r²SCAN+rVV10, 0.18 (21%) in optB88-vdW and 0.27 (30%) in RPBE. These are too few for a pass.", "A lower arrangement may exist. A fragment that is no step's reactant has seldom had such a start.", "Of 161 random states and tops on covered faces, a search twice as long from another seed found one lower by over 0.1 eV for 29 (18%), by 1.12 eV at most, and only a higher one for 25. It found one for 1 of the 2 that had none.", "In 14 random cases with no spin in the narrower cells, VASP's r²SCAN+rVV10 gave the saddles' heights over their two ends within 0.008 eV of this program's on average (1.0% of their mean size), and 0.04 eV at worst."], "search": "The learned potential PET-MAD relaxed 56 starts, and then 32 changes to the lowest. The starts brought the free molecule down onto the layer or into a hole in it, or took its poses from the clean face, so a lower form may lie behind a barrier. One more had DFT's state on the clean face, held while the spectators settled. Some were set aside, as it broke up (8 starts); a spectator broke up (1 start). Another learned potential relaxed the lowest again. DFT relaxed 3 of the proposed structures.", "reaction": "Mo(CH2CHCH2)Cp(CO)2(g) → Mo(CH2CHCH2)Cp(CO)2*", "its_energy_eV": {"covered": {"rev-vdW-DF2": -5.15, "r²SCAN+rVV10": -5.87, "optB88-vdW": -4.78, "RPBE": -1.18, "range": "4.69 eV, 110% of their mean size (1.09 eV without RPBE)", "signs": "agree"}, "clean": {"rev-vdW-DF2": -5.69, "r²SCAN+rVV10": -6.36, "optB88-vdW": -5.18, "RPBE": -2.35}}, "rise_from_the_clean_face_eV": {"rev-vdW-DF2": 0.53, "r²SCAN+rVV10": 0.49, "optB88-vdW": 0.4, "RPBE": 1.17, "range": "0.77 eV, 119% of their mean size (0.13 eV without RPBE)", "signs": "agree"}, "entrance": "PET-MAD pressed the molecule through the layer onto the slab and lifted it off in several ways, and DFT relaxed only the highest point of the lowest one or two, with the height of its centre held and springs that keep its bonds from stretching far, which can raise it. A point whose layer then moved by over 0.8 Å is passed over, so the easiest way in may be lower. It lay 4.6 Å from the slab, and at -0.32 eV against the free molecule in rev-vdW-DF2. So no clear barrier over the gas was seen, but the potential may hide one further in. The layer moved by up to 0.6 Å in that relaxation, so a point further in may lie higher.", "in_rev-vdW-DF2": {"bonded": "Mo to 6 Mo; C to 3 Mo (×3); H to 1 Mo (×3); C to 1 Mo (×6); C to 2 Mo; O to 1 Mo (×2)", "bonded_on_the_clean_face": "Mo to 6 Mo; C to 3 Mo (×3); H to 1 Mo (×3); C to 1 Mo (×6); C to 2 Mo; O to 1 Mo (×2)", "bonds_to_the_slab_Å": {"Mo1–Mo(s)": [2.59, 2.63, 2.94, 2.97, 3.01, 3.12], "C2–Mo(s)": [2.25, 2.26, 2.36], "H3–Mo(s)": [2.03], "H4–Mo(s)": [1.92], "C5–Mo(s)": [2.57], "C7–Mo(s)": [2.45], "H9–Mo(s)": [2.01], "C10–Mo(s)": [2.45], "C12–Mo(s)": [2.39], "C14–Mo(s)": [2.31], "C16–Mo(s)": [2.25], "C18–Mo(s)": [2.35, 2.59], "C20–Mo(s)": [2.1, 2.22, 2.28], "O21–Mo(s)": [2.12], "C22–Mo(s)": [2.21, 2.33, 2.5], "O23–Mo(s)": [2.23]}, "own_bonds_Å": {"C2–H3": 1.14, "C2–H4": 1.23, "Mo1–C5": 2.53, "C2–C5": 1.46, "Mo1–C7": 2.26, "C5–C7": 1.44, "C7–H9": 1.16, "C10–C12": 1.42, "C12–C14": 1.42, "Mo1–C16": 2.49, "C14–C16": 1.45, "Mo1–H17": 2.17, "C10–C18": 1.43, "C16–C18": 1.45, "Mo1–C20": 2.2, "C20–O21": 1.33, "Mo1–C22": 2.08, "C22–O23": 1.28}, "bader_charge_e": -3.22, "bader_charges_e": {"Mo1": 0.81, "C2": -0.52, "C5": -0.13, "C7": -0.35, "C10": -0.16, "C12": -0.12, "C14": -0.15, "C16": -0.24, "C18": -0.23, "C20": -0.18, "O21": -1.09, "C22": 0.07, "O23": -1.14}, "work_function_eV": {"the_layer_alone": 3.62, "with_it": 3.53}, "wavenumbers_cm-1": "109 139 146 167 173 182 198 202 222 242 247 267 286 296 310 325 339 341 370 375 399 412 423 477 494 549 570 572 656 715 742 747 758 791 796 843 859 912 934 960 1000 1024 1041 1054 1061 1077 1116 1121 1173 1191 1209 1279 1290 1323 1337 1374 1382 1405 1414 1593 2271 2526 2738 2999 3041 3044 3087 3135 3154", "to_the_nearest_spectators_Å": ["H6–H(l) 1.97", "H13–H(l) 2.08", "H9–H(l) 2.12"], "structure_Å": "Mo1 0.00 0.00 0.62; C2 -3.28 -1.24 0.36; H3 -4.32 -1.26 0.83; H4 -3.07 -2.44 0.25; C5 -2.29 -0.79 1.35; H6 -2.63 -0.12 2.14; C7 -1.16 -1.64 1.66; H8 -0.84 -1.59 2.71; H9 -1.43 -2.74 1.44; C10 3.82 -1.99 1.98; H11 4.90 -2.13 1.94; C12 2.88 -3.04 2.18; H13 3.13 -4.10 2.30; C14 1.58 -2.48 2.31; H15 0.71 -3.03 2.65; C16 1.70 -1.04 2.12; H17 1.00 -0.27 2.53; C18 3.11 -0.75 1.92; H19 3.50 0.27 1.92; C20 1.65 1.40 0.21; O21 2.36 2.20 0.99; C22 -1.21 1.66 0.95; O23 -2.03 2.25 1.74; Mo(s) 1.95 0.36 -1.59; Mo(s) -0.38 -1.03 -1.72; Mo(s) -0.19 2.10 -0.96; Mo(s) -2.49 0.50 -0.86; Mo(s) -0.22 -3.01 -0.14; Mo(s) 2.21 -1.99 0.14; Mo(s) -2.80 -2.39 -1.64; Mo(s) -4.97 -0.71 -1.02; Mo(s) 4.50 -0.49 -0.24; Mo(s) 2.25 3.27 -0.84; Mo(s) -2.20 3.49 -0.11; H(l) -4.17 1.11 2.04; H(l) 4.78 -4.92 1.34; H(l) -2.14 -4.27 2.72"}, "doubts": ["Some of these results are doubtful; see the notes after them."], "notes_on_the_results": {"doubts": ["Mo(CH2CHCH2)Cp(CO)2* has a ring that lies on the surface, and holds its Mo by only one carbon, so it's well on the way to splitting.", "On PET-MAD 8 of 56 starts of Mo(CH2CHCH2)Cp(CO)2* broke up, so it may split where it reaches the slab, as most of those starts put it in a ready hole in the layer. Its state is only the lowest that stayed whole.", "Mo(CH2CHCH2)Cp(CO)2* on the clean face has a ring that lies on the slab, and holds its Mo by only one carbon, so it's well on the way to splitting.", "In rev-vdW-DF2 1 of 5 starts of Mo(CH2CHCH2)Cp(CO)2* on the clean face didn't stay as they were. The lowest of those became MoCp(CO)2* + CH2CHCH2*, 0.60 eV above the given state, which may be short-lived."]}, "run_times": ["a search for a fragment's layers with the learned potential PET-MAD (189 atoms): 6,942 s on 16 vCPUs (AMD EPYC).", "anneals by molecular dynamics, and relaxations with a learned potential, and not DFT (129 atoms): 123 s on one shared H100.", "relaxations with a learned potential, and not DFT, 2 runs (129 to 152 atoms): 1 to 3 s each on one shared H100.", "rev-vdW-DF2 relaxation of a slab in our DFT code, 7 runs (129 to 152 atoms): 356 to 793 s each on 16 vCPUs (AMD EPYC).", "rev-vdW-DF2 single point on a slab in our DFT code, with a search for lower electronic states, 7 runs (129 to 152 atoms): 120 to 1,914 s each on 16 vCPUs (AMD EPYC, Intel Xeon).", "a search for a fragment's poses with the learned potential PET-MAD (122 atoms): 4,320 s on 16 vCPUs (Intel Xeon).", "a search for a fragment's poses among spectators with the learned potential PET-MAD (152 atoms): 1,880 s on 16 vCPUs (Intel Xeon).", "a search for spectators' places around a held fragment with the learned potential PET-MAD (152 atoms): 347 s on 16 vCPUs (Intel Xeon).", "r²SCAN+rVV10 single point on a slab in our DFT code, with a search for lower electronic states, 4 runs (129 to 152 atoms): 578 to 1,203 s each on 16 vCPUs (AMD EPYC, Intel Xeon).", "optB88-vdW single point on a slab in our DFT code, with a search for lower electronic states, 4 runs (129 to 152 atoms): 64 to 406 s each on 16 vCPUs (AMD EPYC, Intel Xeon).", "RPBE single point on a slab in our DFT code, with a search for lower electronic states, 4 runs (129 to 152 atoms): 90 to 259 s each on 16 vCPUs (AMD EPYC, Intel Xeon).", "rev-vdW-DF2 force constants of an adsorbate by finite differences in our DFT code, 4 runs (152 atoms): 1,431 to 2,881 s each on 16 vCPUs (AMD EPYC, Intel Xeon).", "rev-vdW-DF2 relaxation with a molecule's height held in our DFT code, with the learned potential PET-MAD choosing the steps, 2 runs (152 atoms): 473 to 733 s each on 16 vCPUs (AMD EPYC)."]}